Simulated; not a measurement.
{"formula": "Ti2Ni21B6", "space_group": "Fm-3m", "property": "phonon-limited electrical resistivity", "method": {"name": "An attempt at harmonic phonons and their coupling to the electrons by linear response in r²SCAN, without spin–orbit coupling, and then at the Boltzmann equation, whose result our own script scales to the converged plasma energy", "program": "dft", "known_error": "In our tests it gave 0.35 to 1.6 times the measured resistivities of 37 compounds, and typically 0.85 times."}, "notes": ["The DFT code relaxed the crystal again in r²SCAN, where its volume is the same. Linear response gave its harmonic phonons and their coupling to the electrons, on a mesh that stands for a supercell 15 Å wide. The electrons' smearing of 0.4 eV, with which the phonons were calculated, can hide a weak charge-density wave. For the sums over the Fermi surface, the phonons and their coupling were interpolated onto a much denser mesh."], "caution": "Some of these results are doubtful; see the notes after them.", "values": {"resistivity_300K_microohm_cm": null}, "structure": {"cell": {"a": 10.386}, "sites": [["Ti", "8c", 0.25, 0.25, 0.25], ["Ni", "4a", 0, 0, 0], ["Ni", "32f", 0.3829, 0.3829, 0.3829], ["Ni", "48h", 0, 0.1698, 0.1698], ["B", "24e", 0.2696, 0, 0]], "relaxed_in": "r²SCAN", "starting_structure": "a calculated one from the Materials Project"}, "ground_state": {"method": "r²SCAN", "program": "dft", "energy_above_hull_meV_per_atom": 0, "magnetic_order": "ferromagnetic", "kind_of_order_is_decided_in_this_method": false}, "notes_on_the_results": {"notes": ["No value is given. The ground state has moments, which a run in PBEsol didn't keep, and this calculation is of the crystal without them.", "The run's numbers follow all the same. They may be far off.", "By the Boltzmann equation, phonons give a perfect crystal 24.4 μΩ cm at 300 K.", "Carriers, in r²SCAN: a plasma energy of 3.29 eV, 0.72 states per eV per atom at the Fermi level, and a root mean square speed of 0.23 × 10⁶ m/s. The density of states is averaged over much less than 0.1 eV, and a mean over that range differs from it.", "Scattering: λ = 0.25, and λ_tr = 0.24 with each collision counted by how much it turns the current. Half of λ_tr comes from phonons under 23.8 meV. The lifetime, by Drude's formula, is 18.6 fs.", "In μΩ cm, the resistivity is 1207 λ_tr over the square of the plasma energy in eV, times 0.89 for how fully 300 K excites the phonons, and times 1.01 for the rest: the current favours the states that scatter least, and the bands change within kT of the Fermi level. With only the temperature and the phonons' excitation changed, as in Ziman's formula, it rises by 0.402% per K at 300 K, and falls to 2.64 μΩ cm at 77 K, where that formula errs high. Half of the resistivity at 77 K comes from phonons under 18.9 meV.", "The mean free path, weighted by the current, is 6.15 nm. A square wire 8 nm wide along an edge of the cubic cell would have 35.8 μΩ cm, if its walls scatter every electron diffusely. Wires in other directions may differ: in our two tests on cubic metals, they gave up to 7% more in NiAl, and about twice as much in ReO₃.", "By Drude's formula, the resistivity is scaled from the plasma energy on the Fermi surface's mesh to the converged one. The mean free path isn't scaled, and its change with the mesh isn't given. With an eighth of the points on the mesh for the Fermi surface, the resistivity comes out within 1%, and the wire's differs by 1%. The full mesh's density of states is within 3% of the converged one. The phonons' own mesh wasn't refined.", "The remaining notes are on the crystal's structure and ground state.", "The magnetic order is undecided, since the lowest states are too close to rank with confidence. DFT often gives a metal weak moments that the real one lacks, so this one's may not be real."]}, "run_times": {"this_property": ["r²SCAN single point (29 atoms, 3×3×3 k-mesh): 5 s on 4 vCPUs (Intel Xeon).", "r²SCAN single point (29 atoms, 7×7×7 k-mesh): 11 s on 16 vCPUs (AMD EPYC).", "r²SCAN relaxation (29 atoms, 5×5×5 k-mesh, 3 steps): 7 s on 16 vCPUs (AMD EPYC).", "r²SCAN DFPT electron–phonon coupling with its ground state, Boltzmann resistivity and Eliashberg equations (29 atoms, 4×4×4 k-mesh, 2×2×2 q-mesh, 12×12×12 fine k- and q-mesh): 45 min on 60 vCPUs (Intel Xeon).", "Together these used 45 vCPU-hours."]}}